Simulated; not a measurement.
{"material": "amorphous Co₆₈P₁₉W₁₃", "nominal_atomic_percent": {"Co": 68.0, "P": 19.0, "W": 13.0}, "how_its_cells_were_made": "The learned potential PET-OMat-S 1.0 cooled 4 melts of about 100 atoms (starting temperature 1900 to 2200 K) at 21 to 24 K/ps, with its pressure corrected to DFT's, to 45% of their starting temperature, and then to 300 K in a few ps. VASP, in r²SCAN at one k-point, with collinear spin from a ferromagnetic start, then relaxed each glass's atoms and volume at 0 K. So fast a quench leaves more disorder than a real glass has, and the composition may really crystallise or unmix.", "cell": "Number 3 of 3. One cell's values scatter about the glass's.", "atoms_in_the_cell": {"Co": 69, "P": 19, "W": 13}, "structure": {"method": "A learned potential's quench, relaxed in r²SCAN by VASP.", "cubic_cell_side_angstrom": 10.5, "positions_angstrom": {"Co": [[1.33, 2.28, 8.04], [2.17, 0.18, 4.74], [7.75, 0.53, 0.6], [5.95, 5.17, 7.49], [10.37, 7.51, 3.9], [9.07, 0.15, 6.34], [1.58, 4.64, 9.55], [3.81, 1.74, 8.1], [6.09, 6.25, 3.37], [9.97, 6.53, 6.07], [0.93, 4.36, 6.76], [2.24, 8.85, 0.72], [5.05, 5.48, 1.31], [0.85, 5.11, 4.14], [4.77, 4.26, 3.54], [10.39, 10.13, 4.09], [7.42, 4.68, 2.03], [0.57, 1.18, 6.02], [4.25, 9.62, 4.07], [0.02, 8.93, 1.88], [8.22, 9.16, 2.35], [4.66, 3.51, 9.9], [3.03, 5.17, 5.48], [9.17, 1.86, 4.5], [9.33, 6.62, 1.77], [6.64, 2.53, 3.86], [2.16, 8.56, 3.48], [1.62, 0.4, 2.33], [4.16, 6.76, 7.1], [5.77, 0.27, 2.2], [10.25, 5.78, 8.38], [7.83, 0.12, 4.09], [8.4, 6.76, 9.61], [8.67, 8.63, 5.19], [7.23, 6.57, 5.57], [0.35, 6.97, 10.49], [1.0, 2.26, 3.75], [9.89, 1.63, 10.22], [3.71, 1.49, 0.92], [6.77, 9.72, 9.15], [2.95, 5.99, 2.96], [9.77, 0.89, 2.14], [5.71, 7.56, 9.98], [0.0, 10.38, 8.46], [5.71, 1.34, 10.05], [2.6, 2.46, 5.83], [8.84, 5.38, 4.04], [6.46, 7.58, 7.83], [4.18, 5.79, 9.35], [2.81, 6.38, 0.6], [6.2, 2.92, 8.17], [8.74, 8.52, 7.71], [6.88, 9.68, 6.58], [4.55, 9.75, 0.07], [9.35, 2.59, 6.83], [8.18, 4.26, 8.33], [4.59, 9.3, 8.09], [6.4, 8.64, 4.2], [7.07, 1.56, 6.15], [4.14, 7.23, 4.53], [1.08, 2.52, 1.16], [2.97, 8.76, 6.06], [7.74, 2.96, 0.04], [1.81, 6.56, 7.35], [2.14, 8.93, 8.39], [4.37, 0.45, 6.1], [0.95, 5.06, 1.57], [7.07, 7.04, 1.35], [2.24, 0.47, 9.69]], "P": [[1.76, 6.99, 5.13], [2.63, 2.64, 9.82], [5.19, 8.43, 6.06], [2.3, 0.29, 7.22], [5.32, 5.47, 5.35], [7.88, 1.95, 2.21], [6.59, 9.15, 0.81], [9.98, 3.8, 5.09], [3.57, 7.95, 9.68], [1.26, 7.16, 2.02], [8.02, 7.27, 3.5], [10.06, 3.27, 8.76], [5.78, 0.64, 4.49], [8.16, 6.2, 7.46], [5.76, 0.78, 7.85], [2.6, 3.8, 3.9], [0.21, 7.98, 8.58], [3.56, 10.06, 2.06], [0.49, 10.34, 0.29]], "W": [[6.63, 5.15, 10.02], [5.67, 2.93, 1.59], [7.58, 4.03, 5.82], [8.15, 1.2, 8.6], [5.0, 3.05, 5.89], [8.99, 8.99, 10.3], [4.62, 7.83, 2.05], [3.81, 1.74, 3.46], [0.49, 8.93, 6.27], [3.13, 3.93, 1.46], [9.55, 4.7, 0.11], [9.62, 3.61, 2.51], [3.37, 4.19, 7.7]]}}, "density": {"method": "The volume that VASP's r²SCAN gave after the learned potential's quench.", "known_error": "Against 31 measured amorphous metals it was 3% high on average, and its root-mean-square error in a change was 9%.", "g_per_cm3": 10.1}}